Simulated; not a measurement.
{"formula": "TiNb2As", "space_group": "I-4", "property": "relaxed structure and formation energy", "method": {"name": "r²SCAN", "program": "dft", "known_error": "On compounds other than oxides and halides in our tests, it missed measured formation enthalpies by 0.06 eV per atom and volumes by 1.6% on average. Its competing phases and elements may have used any of our builds. Put on one zero, their energies agreed within 0.13 meV per atom in nine of ten, but about one magnetic run in fifty ended in another state."}, "notes": ["The hull is built from a list of measured and predicted phases of these elements, in the same method. Most of those were relaxed by a learned potential and then loosely by DFT, which in a few left the potential's cell as it was.", "In our tests the cohesive energies of 22 transition metals missed by 0.4 eV per atom on average, and a compound carries its elements' errors in proportion.", "The states at the Fermi level are averaged over about 0.1 eV.", "A label such as Nb1 counts that element's sites, in the structure's order.", "The formation energy is relative to ω-Ti (lower in r²SCAN than its usual form), bcc Nb and black As (not its usual form).", "Our list of phases has no other structure of this formula, so none was compared."], "structure": {"cell": {"a": 10.287, "c": 5.147}, "sites": [["Ti", "8g", 0.1888, 0.2198, 0.2459], ["Nb", "8g", 0.0177, 0.644, 0.991], ["Nb", "8g", 0.0828, 0.0987, 0.7696], ["As", "8g", 0.0309, 0.7109, 0.4881]], "relaxed_in": "r²SCAN", "before_relaxation": {"source": "a calculated one from the Alexandria database", "space_group": "I-4", "cell": {"a": 10.313, "c": 5.171}, "sites": [["Ti", "8g", 0.1929, 0.2195, 0.2458], ["Nb", "8g", 0.0144, 0.6455, 0.9891], ["Nb", "8g", 0.0832, 0.0982, 0.7708], ["As", "8g", 0.0269, 0.711, 0.4875]]}}, "values": {"formation_energy_eV_per_atom": -0.58, "energy_above_hull_meV_per_atom": 28, "cohesive_energy_eV_per_atom": 5.68, "band_gap_eV": 0.0, "states_at_fermi_level_per_eV_per_atom": 0.68, "unenhanced_sommerfeld_coefficient_mJ_per_K2_per_mol_of_atoms": 1.61, "density_g_per_cm3": 7.53, "volume_Å3_per_atom": 17.02, "magnetic_order": "none", "dimensions_of_bonding": 3, "is_polar": false, "nearest_neighbours_Å": {"Ti–As": 2.59, "Nb–As": 2.6}, "neighbours": {"Ti": "3 As (1 at 2.59, 1 at 2.68 and 1 at 2.84 Å), 8 Nb at 2.86 to 3.28 Å and 2 Ti at 2.93 Å", "Nb1": "4 As (1 at 2.63, 1 at 2.65 and 2 at 2.68 Å), 3 Ti (1 at 2.86, 1 at 2.96 and 1 at 3.06 Å) and 7 Nb at 2.99 to 3.40 Å", "Nb2": "2 As at 2.60 and 2.70 Å, 7 Nb (1 at 2.65 and 6 at 3.02 to 3.35 Å) and 5 Ti at 2.96 to 3.28 Å", "As": "3 Ti (1 at 2.59, 1 at 2.68 and 1 at 2.84 Å) and 6 Nb at 2.60 to 2.70 Å"}, "lowest_mixture_of_other_formulas": [{"formula": "TiNbAs", "space_group": "Pnma", "share_of_atoms": 0.75, "formation_energy_eV_per_atom": -0.811, "structure_is_from": "OQMD"}, {"formula": "Nb", "share_of_atoms": 0.25}], "energy_above_that_mixture_meV_per_atom": 28}, "notes_on_the_results": {"notes": ["DFT reaches this structure both by itself and after a learned potential has taken the relaxation's first steps. No distortion of lower symmetry was looked for, except any that an order of spins or orbitals brings, so the crystal may be unstable against one.", "Through its 3 As, Ti shares edges with 3 Nb, and corners with 6 Ti (Ti–As–Ti 65 to 141°) and 12 Nb. Through its 4 As, Nb1 shares edges with 2 Ti and 5 Nb, and corners with 8 Ti and 10 Nb (Nb–As–Nb 69 to 150°). Through its 2 As, Nb2 shares an edge with 1 Ti, and corners with 4 Ti and 10 Nb (Nb–As–Nb 69 to 145°).", "No lower state came from starting with parallel or opposed spins."]}, "run_times": {"relaxation_and_ground_state": ["The learned potential PET-MAD, first guess at the structure, which DFT may not use (16 atoms): 17 s on 4 vCPUs (AMD EPYC).", "r²SCAN single point, 3 runs (16 atoms): from 34 s (160 k-points, light settings) to 51 s (45 k-points, spin-polarised) on 4 vCPUs (Intel Xeon), summing to 2.3 min.", "r²SCAN single point, 9 runs: from 9 s (16 atoms, 320 k-points) to 88 s (32 atoms, 80 k-points, spin-polarised, light settings) on 16 vCPUs, summing to 5.2 min.", "r²SCAN relaxation, 2 runs (16 atoms): 13 s (81 k-points, 4 steps) and 47 s (160 k-points, 7 steps) on 16 vCPUs (Intel Xeon).", "r²SCAN single point with band energies (16 atoms, 160 k-points, bands at 166 k-points): 56 s on 16 vCPUs (Intel Xeon).", "Together these used 2.1 vCPU-hours."]}}